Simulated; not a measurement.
{"material": "amorphous Ge₂₀Se₄₂Te₃₈", "nominal_atomic_percent": {"Ge": 20.0, "Se": 42.0, "Te": 38.0}, "how_its_cells_were_made": "A learned potential (a NEP) cooled 6 melts of about 100 atoms (starting temperature 1200 K) at 0.7 K/ps, under 0.3 GPa, and another, PET-MAD, annealed them. VASP, in r²SCAN+rVV10 without spin, then relaxed each glass's atoms and volume at 0 K. The melts were cooled under a load, which was chosen to bring six trial glasses near their measured densities. So fast a quench leaves more disorder than a real glass has, and the composition may really crystallise or unmix.", "cells": 6, "density": {"method": "The volume that VASP's r²SCAN+rVV10 gave after the learned potential's quench.", "known_error": "It was about 4% under the measured density in 32 chalcogenide glasses and films.", "g_per_cm3": 4.88}, "thermal_conductivity": {"method": "Calculated by the harmonic theory of Allen and Feldman, in r²SCAN+rVV10 without spin, by our plane-wave PAW DFT code. That relaxed each cell's atoms again at its volume, to 0.003 eV/Å, and found its force constants by perturbation theory, at 300 eV and Γ. They were interpolated to 4×4×4 wavevectors, with the long-ranged forces of the Born charges. Those forces are left out in cells 2 and 4, where the filled and empty levels at that k-point, which may be a defect's, lie within 0.5 eV, and the levels there are smeared by 0.05 eV. A mode's diffusivity sums its couplings to the others by the heat flux, and we gave that sum's delta function a Gaussian's standard deviation of 0.32 to 0.33 meV, which is four spacings of the lower half of the modes. The modes have Bose–Einstein statistics, and the structure is frozen at every temperature. Anharmonicity, the long free paths of sound waves, any electrons' heat and a film's interfaces are left out.", "known_error": "It usually reads low, and it failed its check on changes. For about 35 chalcogenide glasses and films at room temperature, it gave a median of about 0.75 of the measured value, and 0.6 to 1.15 for eight in ten. Most bulk selenides read about 0.7, as did Ge₂Sb₂Te₅, the best-measured film, while one laboratory's films and two Te-rich glasses mostly read high. It followed the changes among bulk Ge–Ga–Se glasses, but among like tellurides it did worse than assuming none. Other temperatures are unchecked, and many such glasses soften or crystallise below 600 K.", "numerical_tests": "In tests on about ten chalcogenide cells, another k-point moved the value at 300 K by up to 4%, and the recommended 500 eV by about 1% at most. Leaving out the Born charges' forces lowered it by 2 to 6%. VASP's force constants, with our own sum, gave 7% more in one cell. Twice the atoms moved GeSe₂'s by −1 ± 3%.", "cautions": ["Some of these results are doubtful; see the notes after them."], "at_300_k_w_per_m_k": 0.126, "its_standard_error_over_the_cells": 0.002, "by_cell_at_300_k_w_per_m_k": {"1": 0.132, "2": 0.118, "3": 0.129, "4": 0.127, "5": 0.13, "6": 0.124}, "thermal_diffusivity_at_300_k_mm2_per_s": 0.104, "by_temperature_w_per_m_k": {"100 K": 0.118, "150 K": 0.123, "200 K": 0.125, "250 K": 0.126, "300 K": 0.126, "400 K": 0.127, "500 K": 0.127, "600 K": 0.127}, "notes_on_the_results": {"cautions": ["In cell 6, some interpolated modes away from Γ are imaginary, and are left out."]}}, "minimum_thermal_conductivity": {"method": "Cahill and Pohl's formula, for comparison, with the speeds of sound from Voigt's averages of VASP's r²SCAN+rVV10 elastic constants. For those a learned potential proposed how the ions follow a strain.", "known_error": "It reads high. For about 35 chalcogenides, the value at 300 K was a median 1.3 times the measured one, and 1.1 to 2.1 for eight in ten. Such cells' Young's moduli average about 14% under the measured ones, so the speeds are probably a little low.", "longitudinal_and_transverse_speeds_km_per_s": [2.15, 1.18], "at_300_k_w_per_m_k": 0.24, "at_high_temperature_w_per_m_k": 0.25}, "thermodynamics": {"method": "Our harmonic sums over the same r²SCAN+rVV10 modes of our DFT code, at constant volume.", "known_error": "They weren't checked against measurements. They leave out anharmonicity, expansion, the glass transition and the configurational entropy.", "heat_capacity_j_per_g_k": {"100 K": 0.192, "150 K": 0.222, "200 K": 0.236, "250 K": 0.244, "300 K": 0.248, "400 K": 0.253, "500 K": 0.255, "600 K": 0.256}, "vibrational_entropy_at_300_k_j_per_k_and_mole_of_atoms": 44.5, "zero_point_energy_mev_per_atom": 23.7}, "vibrations": {"method": "Our sums over the same harmonic r²SCAN+rVV10 modes and Allen–Feldman diffusivities of our DFT code, with the cells pooled. A participation ratio is 1 where all atoms share a mode's energy equally.", "known_error": "They weren't checked against measurements. In four cells of various glasses, VASP's wavenumbers agreed within about 5 cm⁻¹ (root mean square). So small a cell describes the lowest band poorly, and overstates a localised mode's participation ratio.", "columns": ["per cent of the modes", "their mean diffusivity in mm²/s", "per cent of the conductivity at 300 K", "their mean participation ratio at Γ", "per cent of the infrared intensity at Γ, by the Born charges of cells 1, 3, 5 and 6"], "by_wavenumber_per_cm": {"0 to 20": [3.5, 0.413, 14.4, 0.31, 0.9], "20 to 40": [10.8, 0.255, 27.6, 0.42, 2.8], "40 to 60": [12.5, 0.183, 22.8, 0.43, 4.2], "60 to 80": [12.9, 0.132, 17.0, 0.42, 4.6], "80 to 100": [11.2, 0.087, 9.6, 0.37, 6.0], "100 to 120": [6.6, 0.046, 3.0, 0.26, 4.0], "120 to 140": [4.4, 0.028, 1.2, 0.15, 5.0], "140 to 160": [3.2, 0.012, 0.4, 0.09, 3.4], "160 to 180": [6.6, 0.015, 1.0, 0.11, 5.2], "180 to 200": [4.4, 0.008, 0.3, 0.07, 3.9], "200 to 220": [4.2, 0.007, 0.3, 0.06, 4.8], "220 to 240": [3.9, 0.007, 0.3, 0.06, 9.8], "240 to 260": [5.0, 0.021, 0.9, 0.11, 21.0], "260 to 280": [4.3, 0.016, 0.6, 0.11, 11.3], "280 to 300": [4.1, 0.016, 0.6, 0.1, 8.6], "300 to 320": [2.3, 0.01, 0.2, 0.08, 4.4], "320 to 340": [0.1, 0.0, 0.0, 0.04, 0.0]}}, "dielectric_response": {"method": "Perturbation theory in r²SCAN+rVV10 by our DFT code, on one shifted k-point, with the ions' part from the harmonic modes at Γ. One soft mode can dominate that part in a cell, so these are medians over cells 1, 3, 5 and 6.", "known_error": "These weren't checked against measurements, and defect levels in a quenched cell's gap can inflate them. In 99 chalcogenide cells the electronic constant was a median 6% above that of a method in VASP, and the static one 9%. In cells 1, 5 and 6, the program warned that the k-points may be too few for this response.", "electronic_dielectric_constant": 10.5, "static_dielectric_constant": 21.0, "mean_born_charges_e": {"Ge": 2.44, "Se": -1.27, "Te": 0.12}}, "run_times": ["r²SCAN+rVV10 relaxation, perturbation theory with a field and Allen–Feldman sums in our DFT code, 4 runs (100 atoms): 2,548 to 3,602 s each on 16 vCPUs (AMD EPYC).", "r²SCAN+rVV10 relaxation, perturbation theory and Allen–Feldman sums in our DFT code, 2 runs (100 atoms): 2,602 to 2,674 s each on 16 vCPUs (AMD EPYC)."]}